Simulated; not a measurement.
{"formula": "Ga2O3", "space_group": "C2/m", "property": "the elastic constants, and the bulk, shear and Young's moduli", "method": {"name": "small strains, starting from the crystal as relaxed in r²SCAN+D4", "program": "our DFT code", "run_in": "r²SCAN+D4", "as_run": ["Our DFT code strained the relaxed crystal, in r²SCAN+D4."], "in_general": "The cell is strained slightly along each independent direction, its atoms are relaxed, and the elastic constants are read from the stresses, in the ground state's own method and magnetic order. The moduli are Hill's means for a dense polycrystal at 0 K. They say how a perfect crystal gives at first, and nothing of when it yields or breaks. Our DFT code, VASP or ABINIT gives the forces and stresses, and our own scripts fit the constants to them. Outside our DFT code they also relax the atoms, and they correct VASP's stress for its cutoff."}, "notes": ["Our DFT code strained the relaxed crystal, in r²SCAN+D4."], "values": {"bulk_modulus_in_GPa": 186, "shear_modulus_in_GPa": 80, "Young's_modulus_in_GPa": 211}, "structure": {"cell": {"a": 12.204, "b": 3.031, "c": 5.795, "beta": 103.82}, "sites": [["Ga", "4i", 0.0908, 0, 0.295], ["Ga", "4i", 0.3411, 0, 0.1858], ["O", "4i", 0.1652, 0, 0.6091], ["O", "4i", 0.1731, 0, 0.0628], ["O", "4i", 0.4963, 0, 0.7556]], "relaxed_in": "r²SCAN+D4", "starting_structure": "a measured one from the Crystallography Open Database"}, "notes_on_the_results": {"notes": ["Elastic constants in GPa (atoms relaxed under strains of about 1%, x along a and y in the plane of a and b): C₁₁ = 247, C₁₂ = 127, C₁₃ = 143, C₂₂ = 360, C₂₃ = 87.7, C₃₃ = 360, C₄₄ = 57.1, C₅₅ = 74.3, C₆₆ = 99.6, C₁₅ = −20.4, C₂₅ = 12.6, C₃₅ = 9.1, C₄₆ = 20.0.", "A polycrystal, by Hill's mean: bulk modulus 186 GPa, shear modulus 80.4 GPa, Young's modulus 211 GPa, Poisson's ratio 0.31.", "A scan of these strained cells with the program dftd4 found no sharp step in D4."]}, "run_times": {"this_calculation": ["Our DFT code, r²SCAN+D4 relaxation in a fixed cell for the elastic constants, 9 runs (10 atoms, 200 k-points): from 12 s (6 steps) to 50 s (5 steps) on 16 vCPUs, summing to 3.9 min.", "dftd4, D4 dispersion coefficients under strain (10 atoms): 1 s on 4 vCPUs (AMD EPYC).", "Together these used 63 vCPU-minutes."]}}